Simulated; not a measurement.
{"what": "Modifying a surface, as before an etch: NH₂ replaced by Br, on a rearranged form of amorphous Si₃N₄ with NH₂ and NH", "coverage": "1 exchange in the cell, which is 0.9 per nm²", "series": "The coverage changes, through 1, 2 and 3 in the cell.", "method": "Plane-wave PAW DFT in our DFT code, with a smooth cutoff centred on 570 eV, a Γ-centred 2×2 mesh, a dipole correction, and Gaussian smearing of 0.02 eV, extrapolated to zero. Slabs and gases were relaxed in r²SCAN+rVV10. RPBE, rev-vdW-DF2 and HSE06 are single points on the r²SCAN+rVV10 structures and lattice, and of those only rev-vdW-DF2 has dispersion. The cell keeps the untreated lattice, so a modified layer can be strained. Energies have no zero-point, thermal or spin–orbit terms, and none is a barrier. Each slab's energy had a search for lower electronic states, spin-polarised ones included (a lighter one in HSE06). Each gas is the lowest of a few shapes, in each functional's own lowest spin, which needn't be the measured ground state.", "starting_surface": "H₂₈N₄₆Si₃₁, over 116.4 Å². The slab was cut from a glass that learned NEP potentials quenched from the melt, and that r²SCAN+rVV10 relaxed to zero stress. Its lower part is held, and the cut bonds there are capped with H. The learned PET-MAD-S 1.6 annealed both the glass and the slab's top, and r²SCAN+rVV10 then chose among several forms. This is one patch of 1.2 nm² of one glass, whose sites differ from each other and from other patches'. Its top has tetrahedra that share an edge, which may be unusually reactive. All that, and any count in its name, describes the surface as it was first made. A further search with nothing added, on learned potentials and then in DFT, found a rearranged form, which is the start here. Its energy against the first, in eV a cell, is -2.94 in r²SCAN+rVV10, -3.68 in RPBE and -2.88 in rev-vdW-DF2. Back bonds broken: 8 Si–N. New ones: 6 Si–N. It has 4 more NH and 2 fewer NH₂. Pairs of tetrahedra that share an edge, which may be unusually reactive: 7, against 5 at first. Atoms other than H, N, O, S and halogens that lie over 1.2 Å from the first places that they best match: 5 Si (up to 2.5 Å; 2 lifted, by up to 2.4). Its top, from which heights count, lies 0.6 Å above the first form's. A real surface needn't have this form.", "search": "Basin hopping with short anneals, on the learned potentials PET-MAD-XS and PET-MAD-S (1.6), which have no spin, tried 4,088 structures, with the added atoms on the surface, in its bonds and beneath it. The lowest from a search that began on the surface as it was first made was a start and a candidate too. The lowest structures with other added elements were also tried here, first on a learned potential. The surface's own atoms could move, but none was added or lost beyond the exchange, which fixes only the net composition. A structure didn't count if a molecule had come off (but for a hydride that hydrogen bonds hold), if two like added atoms had bonded, if one lay among the held atoms, or if it stood over 6 Å above the starting top. DFT calculated 7 of them and relaxed 6, with PET-MAD-S choosing the optimiser's steps. The lowest in this cell needn't be the real surface's form, nor one that it can reach.", "known_errors": "This surface's values haven't been checked against measurements. On elemental metals, r²SCAN+rVV10 overbound 14 measured adatoms by a mean 12% of their bonds (0.41 eV), and RPBE erred by 5%. Against nine measured enthalpies of reactions among main-group gases, the bare electronic energies were off by a mean 2% (0.16 eV) in r²SCAN+rVV10, 8% in RPBE, 5% in rev-vdW-DF2 and 2% in HSE06. Against four of tungsten's fluorides, which also lack spin–orbit coupling, r²SCAN+rVV10 overbound by a mean 7% (0.9 eV). Removal energies haven't been checked against measurements, and aren't etch rates. They can jump by several eV between coverages, with how well the hole heals. Of about 1,600 whose remaining atoms another calculation also reached, a fifth were over 10% lower with the rest in its lowest known form. RPBE's removal energies can be far below the others'. In one test each on Si, TiN and HfO₂, relaxing the slabs in RPBE at its own volume raised them by 1, 5 and 19% (up to 0.65 eV), which closed under a fifth of that difference. A second search, twice as hard and from another seed, ended over 0.05 eV a cell above or below the first in 3 of 78 plain overlayers, and in 33 of 76 rebuilt layers. Those 33 differed by a median 3% of the mean reaction energy (0.04 eV), and four by over 10%. On the same structures and one k-point, VASP differed from our DFT code by a mean 0.7% in both 173 reaction energies (0.01 eV) and 100 removal energies (0.03 eV).", "lowest_structure_in_r²SCAN+rVV10": "The added atoms lie on the surface, and break none of its back bonds.", "reaction_energies_eV (negative is downhill)": [{"reaction": "NH₂(surface) + HBr(g) → Br(surface) + NH₃(g)", "mean_from_the_starting_surface": {"r²SCAN+rVV10": -0.57, "RPBE": -0.59, "rev-vdW-DF2": -0.54, "HSE06": -0.57}, "methods_on_its_sign": "they agree"}, {"reaction": "NH₂(surface) + 1/2 Br₂(g) → Br(surface) + 1/2 N₂(g) + H₂(g)", "mean_from_the_starting_surface": {"r²SCAN+rVV10": -0.1, "RPBE": -0.26, "rev-vdW-DF2": -0.14, "HSE06": 0.0}, "methods_on_its_sign": "too near zero to tell"}], "the_modified_layer": {"about": "All in r²SCAN+rVV10, as means over each group. For the surface's own atoms, two numbers are the values before and after the modification. Bonds are judged by distance. A back bond joins two of the starting surface's atoms, other than H and terminal groups, and counts as broken once it's 25% longer or another atom has gone into it. ICOHP (more negative for a stronger covalent bond, and not a bond energy) and the bond order ICOBI come from our DFT code's own, still provisional projection, and compare only between bonds of the same elements. Bader's charges are left out where their basins are in doubt. Löwdin's depend on the projection, and show only trends.", "added_atoms": [{"atoms": "1 Br, bonded to 1 Si", "height_over_those_Å": 1.19, "Bader_charge_e": -0.76, "Löwdin_charge_e": -0.29, "Br–Si": {"length_Å": 2.279, "ICOHP_eV": -5.97, "ICOBI": 0.77}}], "lowest_and_highest_added_atom_over_the_starting_top_Å": [-0.67, -0.67], "mean_distance_to_the_nearest_like_added_atom_Å": {"Br": 10.73}, "the_surface's_atoms": [{"atoms": "1 Si, bonded to 1 Br of the added atoms", "rise_Å": 0.03, "Bader_charge_e": [3.19, 3.09], "change_of_Löwdin_charge_e": -0.13, "back_bonds_an_atom": {"before": 3.0, "kept": 3.0}, "kept_back_bonds": {"to": "N", "length_Å": [1.744, 1.723], "ICOHP_eV": [-7.82, -8.0], "ICOBI": [0.793, 0.841]}}], "broken_back_bonds_in_the_cell": 0}, "levels_eV": {"about": "The edges are the highest filled and lowest empty levels on the mesh, from the vacuum over the top face. The whole slab's are often states of its untreated back, so the upper half's take only levels with a third or more of their weight above about the starting slab's middle, and can jump by 1 eV or more as a level crosses that share. They are a thin slab's, which may be surface states, and aren't the bulk's ionisation energy or electron affinity.", "edges": {"r²SCAN+rVV10": {"before": {"whole_slab": [-4.54, -0.8], "upper_half": [-4.82, -0.8]}, "after": {"whole_slab": [-4.83, -1.04], "upper_half": [-4.84, -1.04]}}, "HSE06": {"before": {"whole_slab": [-5.15, -0.81], "upper_half": [-5.43, -0.81]}, "after": {"whole_slab": [-5.44, -1.0], "upper_half": [-5.45, -1.0]}}}, "rise_of_the_vacuum_level_over_the_held_atoms'_potential": {"r²SCAN+rVV10": 0.31, "RPBE": 0.31, "rev-vdW-DF2": 0.3, "HSE06": 0.32}}, "other_structures": {"others_that_r²SCAN+rVV10_relaxed_to_within_0.01_to_0.2_eV_a_cell": 2}, "structure": {"about": "Relaxed in r²SCAN+rVV10, in Cartesian Å, and without its 69 deepest atoms.", "cell": [[10.728, 0.0, 0.0], [0.593, 10.854, 0.0], [0.0, 0.0, 29.0]], "added": ["Br 0.72 1.76 11.45"], "others": ["H 8.08 0.02 12.12", "H 9.78 9.84 11.42", "N 8.84 10.19 11.40", "H 6.03 9.93 11.28", "H 4.57 2.37 11.24", "H 1.90 5.00 10.99", "N 3.85 1.84 10.76", "H 9.09 2.90 10.58", "H 2.91 10.47 10.54", "N 6.29 10.42 10.43", "Si 2.43 2.68 10.26", "N 2.19 4.38 10.25", "H 7.66 3.62 10.15", "H 5.70 8.26 9.99", "Si 7.99 10.20 9.93", "N 8.52 3.21 9.80", "Si 4.34 0.47 9.77", "N 3.42 10.49 9.66", "H 8.73 5.60 9.44", "N 5.97 7.86 9.10", "N 8.71 8.88 8.97", "H 10.11 4.19 8.96", "N 7.45 0.65 8.88", "N 8.57 6.13 8.59", "Si 7.64 7.58 8.57", "Si 1.68 4.39 8.57", "N 2.21 2.66 8.55", "Si 8.35 2.05 8.54", "Si 2.53 9.81 8.34", "N 10.75 4.64 8.31", "N 0.81 10.08 8.29", "N 4.71 1.05 8.18", "N 3.07 8.12 8.16"]}, "run_times": ["r²SCAN+rVV10 relaxation of the starting surface in our DFT code, with other functionals' single points, 2 runs (105 atoms): 274 to 1,083 s each on 16 vCPUs (AMD EPYC).", "r²SCAN+rVV10 relaxations of a gas in our DFT code, with other functionals' single points, 5 runs (2 to 4 atoms): 29 to 321 s each on 8 vCPUs (AMD EPYC).", "relaxations with the treatment undone, on the learned potential PET-MAD-S (1.6): 630 s on 16 vCPUs (AMD EPYC 9755).", "HSE06 single points in our DFT code, from r²SCAN+rVV10's states, 2 runs (103 to 105 atoms): 25 to 37 s each on one H100.", "basin hopping on the learned potentials PET-MAD-XS and PET-MAD-S (1.6), 2 runs (103 atoms): 1,229 to 1,554 s each on 16 vCPUs (AMD EPYC, Intel Xeon).", "r²SCAN+rVV10 relaxations of a coverage's candidates in our DFT code, with other functionals' single points (103 atoms): 885 s on 16 vCPUs (Intel Xeon 6975P-C).", "relaxations with a learned potential, and not DFT, 4 runs (103 atoms): 1 s each on one shared H100.", "a look for atoms to remove, on the learned potential PET-MAD-S (1.6): 1 s on 16 vCPUs (AMD EPYC 9755)."]}